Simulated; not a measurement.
{"defect": "a dangling bond on Si, backed by three C", "passivant": "F", "place": "0.9 Å into the 4H-SiC from interface 1, the Si face, (0001), of 4H-SiC under Al₂O₃", "stack": "Al₂O₃ on 4H-SiC(0001)", "series": ["one dangling bond's passivants (at H158, a dangling bond on Si, backed by three C) in a stack of Al₂O₃ on 4H-SiC(0001), by the passivant", "F on the dangling bonds in a stack of Al₂O₃ on 4H-SiC(0001)"], "model": "The clean cell has 285 atoms and is 11.1 × 11.1 Å in the plane. It repeats 12 Å of 4H-SiC and 12 Å of amorphous Al₂O₃, with no vacuum. The cell is a periodic stack of 12 Å of 4H-SiC(0001), at its own r²SCAN lattice in the plane, and 12 Å of amorphous Al₂O₃, of about 3.1 g/cm³. The channel's two faces have 13 Si–O, 7 C–Al, 6 C–O, 2 C–H and 2 Si–H bonds. The film has just enough oxygen to close every shell. The learned potentials NEP89 and PET-MAD melted the film and cooled it over about 90 ps, with restraints that kept the faces' chosen bonds, the layers and a small dipole, and kept it from crystallising. It was chosen from several such quenches for a clean gap and a weak field in the channel, in r²SCAN. r²SCAN made and undid 12 defects in it, to let it settle, and relaxed its atoms and its period. A real interface has many local structures, and this is only one model. The disorder of so small a cell leaves a built-in field of about 0.9 V/nm in the film, in HSE06, which shifts its levels with depth.", "method": "Plane-wave PAW DFT in our DFT code, with waves that fade out about a cutoff of 510 eV and end at 561, the one k-point (¼, ¼, ¼) and 0.01 eV of Gaussian smearing. The meta-GGA r²SCAN and the screened hybrid HSE06 each relaxed all the atoms, at a fixed lattice. The learned potential PET-MAD, which knows no charge, relaxed 10 starts of the bare defect and 40 with the passivant, and proposed their forms. Rough neutral single points, and then the relaxed states' orbitals, suggested which charges could be stable with the Fermi level between about -1.6 and 3.8 eV on HSE06's scale below. No charge past ±4 was tried, nor past ±2 in a cell that differs from the clean one only by an O atom or an added H. r²SCAN relaxed the likeliest forms, and any that were built by rule, with the charge +1, 0 or −1 when bare and 0 with the passivant. In each charge that the passivated one held, it also relaxed any new form among the lowest two that another learned potential found from those forms and 32 or more distortions. For the passivated defect that search had two rounds, whose starts and forms are counted together, repeats included. The second had more and other distortions, and handed up to twice as many forms to r²SCAN. HSE06 relaxed the lowest of them, and further starts. Each charge's lowest state was then solved again with a free spin and a search for lower electronic states. A charge counts only if it stays at the defect, and its periodic images are removed by this study's own solution of Komsa and Pasquarello's model for layered dielectrics. The single points are only of the charges that HSE06 holds. So small a cell can't show a shallow level. A layer's band edges are calculated apart, in the same functional on a k-mesh, and lined up by the potential at its inner atoms. They are the bulk material's, and lack a thin layer's confinement, though a monolayer's are those of the lone sheet. A crystal's have r²SCAN's shift from spin–orbit coupling, which nothing else has, and a glass's lie in the tails of its bands. No energy has vibrations or temperature.", "known_errors": "Against 10 measured activation energies of H₂'s reaction with dangling bonds and of the H's loss, with zero-point terms, HSE06 was 0.35 eV off on average (16% of their size). That missed our marks, but beat predicting no change between like cases. The others' mean misses were: HISS 0.36 eV (17%), r²SCAN 0.39 eV (18%). At the Si and Ge of a channel, its barriers counted from H₂ in the gas were on average 0.33 eV too low (21%), and its energies to free an H atom 0.48 eV too high (18%). Some of the measured barriers count from H₂ dissolved in the oxide, which could move that first error by 0.1 eV (6%) either way. Those are all in Si, SiGe, SiC or SiO₂, and no other material's, passivant's or step's energy was checked. r²SCAN's anharmonic X–H stretches were on average 2.6% from 12 measured ones, some of them on free surfaces. That failed our check, as it did no better between like cases than predicting no change. Against 10 measured levels of dangling bonds at Si and SiC under SiO₂, HSE06 was 0.58 eV off on average (28% of the gap). That failed our check, as it did no better between like cases than predicting no change. On Si its +1/0 levels were on average 0.31 eV too low (28%), and its 0/−1 levels 0.13 eV too high (12%). On SiC those of a C adatom over a second-layer C, which may not be the measured centre, were 2.01 eV too high (62%). On the hollow site, which was tried afterwards, its +1/0 level was 0.43 eV too low (13%), and its 0/−1 level 0.92 eV too high (28%). Against 46 measured levels of main-group defects in bulk crystals, placed in the middle of such stacks' channels, HSE06 gave a value for 43, and was 0.13 eV off on average (7% of the gap). That missed our marks, but beat predicting no change between like cases. Against 24 measured levels of transition metals placed likewise, HSE06 was 0.18 eV off on average (13% of the gap). That passed our check. Against 9 measured levels in insulators, which are less surely assigned, HSE06 gave a value for 7, and was 0.54 eV off on average (8% of the insulator's calculated gap), mostly too low. That missed our marks, but beat predicting no change between like cases. Against 36 measured valence offsets at insulators, HSE06 was 0.73 eV off on average (36% of their size), mostly too low. That missed our marks, but beat predicting no change between like cases. HSE06's isotropic hyperfine couplings were a median of 22% from 9 measured ones. That missed our marks, but beat predicting no change between like cases. This stack's HSE06 barrier for holes from 4H-SiC into amorphous Al₂O₃, at its (0001) face, is 0.25 eV (14%) under one laboratory's measurement. This stack's HSE06 barrier for electrons from 4H-SiC into amorphous Al₂O₃, at its (0001) face, is 0.89 eV (57%) under one laboratory's measurement. A 4×4 k-mesh moved r²SCAN's formation energies of seven defects by up to 0.03 eV (about 1%) in a stack on Si that is 12 Å wide, and a Si vacancy's by 0.18 eV (about 5%) in one of 11 Å. The search for forms had one round unless the method says two, and it can miss a lower one, above all in a glass. After one round, a harder search put some charge over 0.1 eV lower in r²SCAN in 18 of 70 random defects, by 0.55 eV on average (19% of those formation energies) and up to 1.3. After two, a third round did so in 8 of 50 others, by 0.47 eV on average (23% of those formation energies) and up to 1.0. A state with fewer than two unpaired electrons had our DFT code's light search for lower electronic states, and its standard one lowered none of 180 such states. In 139 defects, VASP's r²SCAN levels on the same structures differed by 0.02 eV on average (0.8% of the first layer's HSE06 gap). In 73 cases drawn at random, a wider search from another seed found a passivated form over 0.1 eV lower in r²SCAN for 21, by up to 3.44 eV (74% of its binding energy). In 69 cases, VASP's r²SCAN binding energy on the same structures differed by 0.03 eV on average (0.5%).", "notes": ["The stack was built round an H atom at this site, so a larger passivant may have less room than one that was there as the insulator grew.", "In each charge the search preferred forms in which the passivant stays as a cap on that atom. One with other bonds can be lower.", "The lone interstitial: In HSE06's charge +1 it brings the new bonds Si51–F286 and C66–F286. In HSE06's charge −1 it brings the new bonds C8–C35, Si51–F286, Si60–F286, O170–Al244 and Al254–O282. In HSE06's charge −1 the stack has rebonded well beyond the defect, and an atom over 5 Å away has moved by over 1 Å. Its energy and levels include that rearrangement. In HSE06's charge −1 one of the interface's own C–O bonds has broken (C8–O171), which takes up to two electrons. A level that breaks it may be the stack's own, and not the defect's.", "With the passivant: No other charge was run, as no form had an orbital at the defect that could take one in that range. This cell can't show a shallow level."], "conventions": "Edges, levels and orbitals count from each functional's own valence edge of 4H-SiC, where that layer comes nearest to the bare defect, though a lone interstitial inside that layer counts from the edge at its own place. A built-in field makes that edge vary with depth, which moves any energy that changes the charge. A binding energy is what it takes to remove the passivant, and a reaction energy is negative where passivation gives energy off. An energy at an edge or at mid-gap has the Fermi level there in 4H-SiC, and each defect in its lowest held charge. Atoms keep their numbers in the clean stack, added ones follow those, and z runs across the layers. Each near atom is at its periodic image nearest the defect, so a bond may cross the cell's edge. An IAO charge is an atom's charge in our DFT code's intrinsic atomic orbitals.", "band_edges_eV": {"HSE06": {"4H-SiC": {"valence": 0.0, "conduction": 3.13}, "amorphous Al₂O₃": {"valence": -1.6, "conduction": 3.84}}, "HISS": {"4H-SiC": {"valence": 0.0, "conduction": 3.67}, "amorphous Al₂O₃": {"valence": -1.91, "conduction": 4.59}}, "TASK": {"4H-SiC": {"valence": 0.0, "conduction": 2.96}, "amorphous Al₂O₃": {"valence": -1.37, "conduction": 4.75}}, "r²SCAN": {"4H-SiC": {"valence": 0.0, "conduction": 2.6}, "amorphous Al₂O₃": {"valence": -1.2, "conduction": 3.17}}, "G₀W₀ from HSE06, in the bulk crystal, on HSE06's scale, with no like correction to the defect's levels": {"known_error": "G₀W₀'s edges aren't shown to be better than the hybrids'. It has no vertex terms or vibrations, its gap of Si is 1.41 eV, or 26% over the 1.12 measured at room temperature, and a start from r²SCAN made seven crystals' gaps 6 to 15% narrower.", "4H-SiC": {"valence": -0.68, "conduction": 3.01}}}, "binding_energy_eV": {"against a free F atom": {"with both in charge 0": {"HSE06": 6.54, "HISS": 6.69, "r²SCAN": 6.74}, "at the valence edge": {"HSE06": 4.89, "HISS": 4.72, "r²SCAN": 5.61}, "at mid-gap": {"HSE06": 6.46, "HISS": 6.56, "r²SCAN": 6.74}, "at the conduction edge": {"HSE06": 5.95, "HISS": 6.06, "r²SCAN": 6.27}}, "against interstitial F, as found at one place 4.8 Å into the 4H-SiC": {"at the valence edge, where HSE06 gives that the charge +1": {"HSE06": 4.95, "r²SCAN": 5.87}, "at mid-gap, where HSE06 gives that the charge −1": {"HSE06": 6.55, "r²SCAN": 6.44}, "at the conduction edge, where HSE06 gives that the charge −1": {"HSE06": 4.47, "r²SCAN": 4.67}}}, "reaction_energy_at_mid-gap_eV": {"exchanging atoms with F₂ molecules": {"HSE06": -5.68, "HISS": -5.91, "r²SCAN": -5.88}, "from HF, giving off 1/2 H₂": {"HSE06": -2.77, "HISS": -2.87, "r²SCAN": -3.07}}, "effect on the gap of 4H-SiC": {"bare, it has a deep level in the gap; with the passivant, it is neutral across the gap": ["HSE06", "HISS", "r²SCAN"]}, "lowest_held_charges_as_the_Fermi_level_rises_through_that_gap": {"bare": {"HSE06": ["+1", "0", "−1"], "HISS": ["+1", "0", "−1"], "TASK": ["+1", "0", "−1"], "r²SCAN": ["+1", "0", "−1"]}, "passivated": {"HSE06": ["0"], "HISS": ["0"], "r²SCAN": ["0"]}}, "charge_transition_levels_eV": {"bare": {"+1/0": {"HSE06": 1.65, "HISS": 1.97, "TASK": 1.27, "r²SCAN": 1.13}, "0/−1": {"HSE06": 2.55, "HISS": 3.04, "TASK": 2.25, "r²SCAN": 2.14}}, "passivated": "No deep level was found."}, "agreement_of_the_functionals": {"spread_of_the_binding_energy_at_mid-gap": "0.28 eV, or 4% of HSE06's binding energy", "all_give_the_reaction_with_the_elements_one_sign": true, "all_give_one_effect_on_the_gap": true}, "bare_at_mid-gap_in_HSE06": [{"charge": "+1", "net_spin_moment_mu_B": 0, "atoms": [{"atom": "Si143", "bonds_angstrom": {"C131": 1.793, "C127": 1.81, "C126": 1.812}, "bond_angles_degrees": [118.0, 119.1, 120.5], "iao_charge": 1.22, "iao_charge_in_the_clean_stack": 0.94}], "largest_move_of_a_host_atom_angstrom": {"within 5 Å": 0.44, "beyond": 0.04}, "localised_orbitals": [{"eV": 2.65, "spin": "both", "filling": 0.0, "share_on_the_near_atoms": 0.69, "largest_shares": {"Si143": 0.38}}], "included_correction_for_periodic_images_eV": 0.11}], "passivated_in_HSE06": [{"charge": "0", "net_spin_moment_mu_B": 0, "atoms": [{"atom": "F286", "bonds_angstrom": {"Si143": 1.623}, "iao_charge": -0.5}, {"atom": "Si143", "bonds_angstrom": {"F286": 1.623, "C131": 1.853, "C127": 1.867, "C126": 1.868}, "bond_angles_degrees": [104.9, 105.9, 111.0, 111.2, 111.2, 112.3], "iao_charge": 1.35, "iao_charge_in_the_clean_stack": 0.94}], "new_bonds_angstrom": {"Si143–F286": 1.62}, "largest_move_of_a_host_atom_angstrom": {"within 5 Å": 0.05, "beyond": 0.02}, "included_correction_for_periodic_images_eV": 0.0, "near_atoms_angstrom": {"F286": [-0.05, -0.03, 0.81], "Si143": [0.05, 0.03, -0.81], "C126": [-0.38, -1.7, -1.37], "C127": [-1.25, 1.25, -1.36], "C131": [1.75, 0.51, -1.36], "O153": [-1.92, -2.19, 0.92], "O154": [-2.88, 0.69, 0.92], "Si138": [-2.08, -2.19, -0.76], "Si139": [-2.96, 0.73, -0.74], "Al274": [-2.1, -0.76, 2.21], "Si142": [0.92, -2.93, -0.79], "Si144": [-0.83, 2.98, -0.75], "Si147": [2.17, 2.24, -0.71], "O257": [-0.76, -1.81, 3.03], "O199": [-1.83, 0.9, 3.02], "Si111": [-0.38, -1.7, -3.27], "Si112": [-1.24, 1.26, -3.26], "Si116": [1.75, 0.52, -3.25], "C98": [0.04, 0.03, -3.89]}}], "run_times": ["r²SCAN relaxation in our DFT code, 10 runs (284 to 286 atoms): 49 to 259 s each on 16 vCPUs (AMD EPYC, Intel Xeon).", "search of the defect's forms with the learned potential PET-MAD, 5 runs (284 to 286 atoms): 201 to 754 s each on 16 vCPUs (AMD EPYC, Intel Xeon).", "r²SCAN single point with a search for lower states in our DFT code, 4 runs (284 to 285 atoms): 80 to 151 s each on 16 vCPUs (AMD EPYC).", "r²SCAN rough single points on the proposed forms in our DFT code, 11 runs (284 to 286 atoms): 55 to 419 s each on 16 vCPUs (AMD EPYC, Intel Xeon, Intel Xeon 6975P-C).", "HSE06 relaxation in our DFT code, 4 runs (284 to 285 atoms): 221 to 561 s each on 16 vCPUs (AMD EPYC).", "HSE06 single point with a search for lower states in our DFT code, 3 runs (284 to 285 atoms): 28 to 33 s each on one H200.", "HSE06 single point with a search for lower states in our DFT code, 5 runs (284 to 286 atoms): 29 to 42 s each on one H100.", "HISS single point with a search for lower states in our DFT code, 2 runs (284 to 285 atoms): 46 to 75 s each on one H200.", "HISS single point with a search for lower states in our DFT code, 3 runs (284 to 285 atoms): 45 to 55 s each on one H100.", "TASK single point with a search for lower states in our DFT code, 4 runs (284 to 285 atoms): 85 to 197 s each on 16 vCPUs (AMD EPYC).", "r²SCAN relaxation in our DFT code, 20 runs (285 to 286 atoms): 10 to 29 s each on one H100.", "relaxations with a learned potential, and not DFT, 8 runs (285 to 286 atoms): 7 to 14 s each on one shared H100.", "r²SCAN single point with a search for lower states in our DFT code, 7 runs (285 to 286 atoms): 10 to 18 s each on one H100.", "HSE06 relaxation in our DFT code, 4 runs (285 to 286 atoms): 16 to 33 s each on one H100."]}